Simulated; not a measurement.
{"formula": "MgInAl2", "space_group": "P4mm", "property": "optical response and colour of a metal", "method": {"name": "r²SCAN", "program": "dft", "known_error": "In our tests on 21 metals, its reflectance near 633 nm missed the measured one by 4 percentage points in the median, but by 19 to 28 in copper, TiN and AuAl₂, and in an earlier test by 38 in VN."}, "notes": ["The spectrum is that of independent particles, without local fields or spin–orbit coupling. The free electrons' damping isn't calculated, but taken as 0.1 eV. The transitions between bands are smeared by 0.1 eV, and their lifetimes, which would smooth peaks and dips, are left out.", "A reflectance is a flat surface's at normal incidence, and the colour is that of its mirror reflection in daylight. They and ε are means over polarisations. The film is free-standing and has that mean ε, and the sunlight is AM1.5G. The sphere is far smaller than the wavelength, and a value for a range is a mean over photon energy.", "The lowest plasmon is taken as the first energy at which ε₁ rises through zero with an ε₂ under 2, or under 5 if that zero is sharp. The strongest peak of energy loss can lie far higher. Over 8 eV ε₁ often grazes zero, so the plasmon can be many eV wide, and another zero could have counted. Its energy hasn't been tested against measurement."], "structure": {"cell": {"a": 3.039, "c": 8.486}, "sites": [["Mg", "1a", 0, 0, 0], ["In", "1b", 0.5, 0.5, 0.2762], ["Al", "1a", 0, 0, 0.5405], ["Al", "1b", 0.5, 0.5, 0.7567]], "relaxed_in": "r²SCAN", "starting_structure": "a calculated one from the Alexandria database"}, "values": {"unscreened_plasma_energy_of_free_electrons_eV": 9.91, "least_unscreened_plasma_energy_over_polarisations_eV": 8.58, "polarisation_of_plasmon_and_onset": "across c", "lowest_plasmon_eV": 13.03, "interband_onset_eV": null, "reflectance_percent": {"450 nm": 91, "550 nm": 90, "633 nm": 90, "650 nm": 89}, "permittivity_at_633_nm": {"ε1": -50, "ε2": 23}, "interband_ε2": {"0.5 eV": 89, "0.75 eV": 46, "1 eV": 44, "1.25 eV": 56, "1.5 eV": 51, "2 eV": 20, "3 eV": 4.9, "5 eV": 1.1}, "plasmonic_quality_−ε1/ε2_at_633_nm": 2.1, "colour_CIELAB": {"L*": 96, "a*": 0, "b*": -1, "C*": 1}, "sunlight_absorbed_by_an_opaque_piece_percent": 11, "daylight_through_a_10_nm_film_percent": 10, "width_of_hyperbolic_range_eV": 0.0, "absorption_of_a_small_sphere_in_water_um2_per_um3": {"400 to 700 nm": 2.9, "700 to 1350 nm": 1.2}, "mean_interband_ε2_from_800_to_2500_nm": 52}, "ground_state": {"method": "r²SCAN", "program": "dft", "energy_above_hull_meV_per_atom": 119, "magnetic_order": "none"}, "notes_on_the_results": {"notes": ["The free electrons' plasma energy is 9.91 eV (10.5 across c and 8.6 along c). The plasmon is given for light polarised across c, where the crystal conducts best. With the transitions between bands, the lowest plasmon lies at 13.03 eV, where that polarisation's ε₁ rises through zero and ε₂, with the free electrons' part, is 0.05.", "Up to 8 eV, the mean ε₂ of the transitions between bands has a local peak of 58 at 1.3 eV. For light polarised across c, the ε₂ of the transitions between bands is already over 1 at 0.3 eV, the lowest energy that is looked at, so no onset is given. But it falls under 1 higher up. Counting only energies below 5 eV, it stays there longest from 4.78 eV, and that stretch lasts up to 19 eV, as far as is looked. A clear window, in which it stays under 1 just above the plasmon, is looked for only where the plasmon lies under 5 eV.", "At 633 nm, depending on the polarisation, it reflects 92% across c and 85% along c, a contrast of 7 points.", "The absorption of a small sphere of it in water has no strong, clear peak between 0.5 and 5 eV, but rises to 43 μm² per μm³ by 5 eV. The sphere's plasmon needs ε₁ near −3.5 and a small ε₂."]}, "run_times": {"this_property": ["r²SCAN single point with independent-particle optics (4 atoms, 726 k-points, 363-point k-mesh for the optics, 40 bands, k·p interpolation between the k-points): 32 s on 4 vCPUs (AMD EPYC)."]}}